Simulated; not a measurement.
{"formula": "InN", "space_group": "P6_3mc", "property": "sound speeds, the Debye temperature, and rough estimates of the thermal conductivity", "method": {"name": "Christoffel's equation for sound, starting from the crystal as relaxed in revPBE+D3", "program": "dft", "run_in": "revPBE+D3", "by_quantity": ["Debye temperature, longitudinal speed of sound, transverse speed of sound: revPBE+D3, from the elastic constants"], "in_general": "The elastic constants, from strained cells in the ground state's own method, give the speeds and the Debye temperature. Cahill's model gives the conductivity of a glass, and Slack's formula a rough one for the crystal, with no scattering calculated and the anharmonicity guessed from Poisson's ratio. In our test on 51 measured crystals, with r²SCAN's elastic constants, Slack's was typically off by a factor of 2.6, either way. The ground state's own program gives the stresses. Our own scripts fit the elastic constants to them, and apply the published formulas."}, "values": {"longitudinal_sound_speed_of_a_polycrystal_in_km/s": 5.35, "shear_sound_speed_of_a_polycrystal_in_km/s": 2.73, "Debye_mean_of_the_sound_speeds_in_km/s": 3.05, "highest_sound_speed_in_any_direction_in_km/s": 5.54, "lowest_sound_speed_in_any_direction_in_km/s": 2.57, "acoustic_impedance_of_a_polycrystal_in_MRayl": 36.5, "Debye_temperature_from_the_elastic_constants_in_K": 363, "least_lattice_thermal_conductivity_at_300_K_by_Cahill's_model_in_W/(m_K)": 0.86, "lattice_thermal_conductivity_at_300_K_by_Slack's_formula_in_W/(m_K)": null}, "structure": {"cell": {"a": 3.553, "c": 5.744}, "sites": [["In", "2b", "1/3", "2/3", 0], ["N", "2b", "1/3", "2/3", 0.3786]], "relaxed_in": "revPBE+D3", "starting_structure": "a measured one from the Crystallography Open Database"}, "notes_on_the_results": {"notes": ["Sound, from the elastic constants by the DFT code's revPBE+D3: in a polycrystal 5.35 km/s lengthwise and 2.73 in shear, from a bulk modulus of 127 GPa, a shear modulus of 50.8 GPa and a density of 6.81 g/cm³. Its acoustic impedance is 36.5 MRayl.", "The three waves' speeds in km/s are 5.45, 2.73 and 2.57 along a; 5.54, 2.57 and 2.57 along c. Over all directions they range from 2.57 to 5.54.", "Debye temperature: 363 K, from a mean speed of 3.05 km/s, which is over the single crystal's directions and weights the slowest waves most.", "Cahill's model gives 0.86 W/(m K) at 300 K for the conductivity that its lattice would have as a glass, which is roughly the least that it could have.", "In revPBE+D3 it is a metal, whose electrons carry and scatter heat, so Slack's estimate is left out."]}, "run_times": {"this_calculation": ["revPBE+D3 relaxation in a fixed cell for the elastic constants, 4 runs (4 atoms, 5,733 k-points): from 8 s (4 steps) to 38 s (3 steps) on 16 vCPUs (Intel Xeon), summing to 97 s."]}}